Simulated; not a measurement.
{"material": "amorphous Si₈₀Al₂₀ oxide", "nominal_atomic_percent": {"Al": 6.9, "O": 65.52, "Si": 27.59}, "how_its_cells_were_made": "The learned potential PET-MAD-S 1.6 cooled 6 melts of about 100 atoms (starting temperature 4100 to 4400 K) at 90 to 97 K/ps, with its pressure corrected to DFT's, to 45% of their starting temperature, and then to 300 K in a few ps. VASP, in r²SCAN+rVV10 without spin, then relaxed each glass's atoms and volume at 0 K. Springs kept the hot anions from pairing. So fast a quench leaves more disorder than a real glass has, and the composition may really crystallise or unmix.", "cell": "Number 2 of 6. One cell's values scatter about the glass's.", "atoms_in_the_cell": {"Al": 8, "O": 66, "Si": 27}, "structure": {"method": "A learned potential's quench, last relaxed in r²SCAN+rVV10 by our DFT code.", "cubic_cell_side_angstrom": 11.334, "positions_angstrom": {"Al": [[7.09, 10.21, 3.46], [1.21, 10.77, 9.46], [5.78, 10.86, 0.42], [9.24, 5.94, 3.02], [3.81, 2.68, 6.67], [4.33, 7.81, 11.11], [10.19, 8.05, 0.91], [3.02, 1.01, 4.66]], "O": [[7.9, 5.04, 5.4], [3.53, 4.86, 9.37], [5.64, 10.67, 8.49], [9.28, 4.15, 7.41], [1.23, 9.09, 9.03], [3.49, 2.74, 1.49], [9.61, 6.39, 1.34], [11.07, 1.88, 0.4], [4.19, 7.47, 9.43], [6.39, 5.71, 9.74], [1.72, 6.57, 9.5], [10.58, 8.8, 4.97], [8.76, 8.76, 0.31], [6.99, 2.75, 4.67], [10.21, 4.31, 0.01], [0.1, 2.79, 6.93], [2.5, 8.38, 11.31], [3.55, 2.42, 10.29], [9.23, 0.01, 0.88], [1.26, 7.38, 5.64], [3.07, 6.41, 7.24], [9.43, 1.11, 9.84], [10.7, 8.74, 2.36], [1.06, 0.63, 8.23], [5.19, 6.52, 0.56], [10.12, 6.52, 6.39], [5.4, 3.83, 0.12], [7.58, 5.03, 0.58], [7.08, 8.28, 9.25], [4.5, 9.58, 0.41], [1.01, 3.67, 1.71], [2.37, 3.03, 8.06], [8.88, 6.33, 10.07], [2.16, 10.51, 1.65], [5.21, 1.11, 0.52], [2.93, 3.9, 3.67], [11.3, 10.83, 10.67], [1.24, 3.67, 10.38], [2.67, 10.96, 10.43], [10.66, 6.32, 3.94], [5.98, 6.87, 5.57], [2.32, 1.71, 6.09], [4.14, 4.19, 5.98], [6.48, 0.69, 6.33], [3.92, 8.46, 5.87], [6.91, 10.17, 1.68], [1.97, 1.52, 3.18], [7.1, 1.49, 8.73], [3.32, 6.28, 4.59], [8.26, 10.48, 8.22], [8.77, 4.23, 3.08], [8.8, 10.17, 3.67], [0.07, 10.92, 3.45], [5.52, 5.01, 3.86], [7.13, 10.65, 10.68], [7.85, 6.36, 7.66], [7.71, 6.7, 3.45], [6.48, 9.0, 6.82], [6.39, 0.44, 3.67], [4.63, 1.77, 7.83], [4.54, 1.76, 5.02], [5.98, 9.14, 4.25], [9.56, 2.89, 5.17], [9.26, 1.4, 7.3], [11.32, 7.7, 11.04], [2.63, 10.74, 4.23]], "Si": [[6.88, 9.59, 8.27], [1.6, 11.11, 3.04], [11.03, 7.25, 5.2], [8.52, 0.73, 8.58], [6.15, 1.37, 4.9], [5.9, 0.82, 7.87], [3.18, 6.37, 8.83], [9.85, 2.77, 6.76], [8.14, 10.19, 0.53], [2.87, 9.99, 0.31], [8.32, 3.59, 4.45], [5.56, 8.46, 5.62], [10.27, 0.61, 11.12], [1.23, 7.95, 10.14], [7.54, 6.72, 9.21], [8.87, 5.57, 6.75], [4.0, 4.82, 4.52], [4.5, 2.5, 0.25], [2.65, 3.54, 9.6], [6.08, 5.28, 11.29], [9.06, 5.45, 0.1], [0.2, 3.41, 0.29], [2.3, 3.04, 2.47], [2.86, 7.2, 5.84], [6.68, 6.0, 4.44], [10.3, 9.66, 3.61], [1.34, 1.91, 7.39]]}}, "density": {"method": "The volume that VASP's r²SCAN+rVV10 gave after the learned potential's quench.", "known_error": "It was 4% from the measured density (root mean square) in 45 oxide glasses and dense films.", "g_per_cm3": 2.32}, "thermal_conductivity": {"method": "Calculated by the harmonic theory of Allen and Feldman, in r²SCAN+rVV10 without spin, by our plane-wave PAW DFT code. That relaxed the cell's atoms again at its volume, to 0.003 eV/Å, and found its force constants by perturbation theory, at 500 eV and Γ. They were interpolated to 4×4×4 wavevectors, with the long-ranged forces of the Born charges. A mode's diffusivity sums its couplings to the others by the heat flux, and we gave that sum's delta function a Gaussian's standard deviation of 1.5 meV, which is four spacings of the lower half of the modes. The modes have Bose–Einstein statistics, and the structure is frozen at every temperature. Anharmonicity, the long free paths of sound waves, any electrons' heat and a film's interfaces are left out.", "known_error": "It usually reads low, and it failed its check on films. For about 55 bulk oxide glasses at room temperature, it gave a median 0.8 of the measured value, and 0.65 to 1.1 for eight in ten. About a quarter of those were measured as diffusivities, which we multiplied by our own heat capacities. For 19 oxide and nitride films the median was 0.8 too, but that range was 0.5 to 1.6, and it predicted the changes between one laboratory's films no better than assuming none. In–Zn and In–Ga–Zn oxides read 0.45 to 0.75, and no oxide of Hf or Zr could be checked. Other temperatures are nearly unchecked, and the cold values can be much lower still, as Si₃N₄'s was at 100 K.", "at_300_k_w_per_m_k": 0.968, "along_x_y_and_z_at_300_k_w_per_m_k": [1.11, 1.03, 0.768], "by_temperature_w_per_m_k": {"100 K": 0.479, "150 K": 0.669, "200 K": 0.801, "250 K": 0.896, "300 K": 0.968, "400 K": 1.07, "500 K": 1.13, "600 K": 1.17}}, "dielectric_response": {"method": "Perturbation theory in r²SCAN+rVV10 by our DFT code, on a shifted 2×2×2 mesh, with the ions' part from the harmonic modes at Γ. One soft mode can dominate that part in a cell.", "known_error": "These weren't themselves checked against measurements. In 356 oxide cells both constants were a median 2% above those of a method in VASP, whose static constant erred by about 25% against measured oxides. That one was 1.6 to 1.8 times too high for five of nine films with much La or Zr, and only 0.4 to 0.6 of the four highest measured constants, those of Nb₂O₅, SrTa₂O₆, LaLuO₃ and a bismuth borate.", "electronic_dielectric_constant": 2.23, "static_dielectric_constant": 4.3, "mean_born_charges_e": {"Al": 2.63, "O": -1.63, "Si": 3.19}}, "run_times": ["r²SCAN+rVV10 relaxation, perturbation theory with a field and Allen–Feldman sums in our DFT code (101 atoms): 444 s on 16 vCPUs (AMD EPYC)."]}